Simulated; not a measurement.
{"formula": "Cu6FeGeSe8", "space_group": "F-43m", "property": "band gap", "method": {"name": "HSE06, without phonons or spin–orbit coupling", "program": "dft", "known_error": "In our tests HSE06 and r²SCAN disagreed on which magnets are half-metals, as on Co₂MnSi and Co₂FeSi, and we have no test of one spin's gap against measurement."}, "notes": ["HSE06 exaggerates a metal's splitting of the spins, and can make a half-metal of one that really has no such gap, or no moments.", "The calculation keeps the crystal's symmetry, so it could miss a gap that needs orbitals or charges to order, or atoms to pair.", "The remaining notes are on the crystal's structure and ground state.", "Without a U, r²SCAN can turn an insulating sulfide or selenide with moments into a metal, as r²SCAN did GaV₄S₈ in our tests, though most such metals had no gap in HSE06 either.", "r²SCAN can give a metal moments that are too large, or that the real one lacks, and can choose the wrong order."], "structure": {"cell": {"a": 11.012}, "sites": [["Cu", "24f", 0.2462, 0, 0], ["Fe", "4c", 0.25, 0.25, 0.25], ["Ge", "4d", 0.75, 0.75, 0.75], ["Se", "16e", 0.126, 0.126, 0.126], ["Se", "16e", 0.6237, 0.6237, 0.6237]], "relaxed_in": "r²SCAN", "starting_structure": "a calculated one, made by putting other elements into a structure from the Materials Project or the Crystallography Open Database and relaxing it with the learned potential PET-OMat"}, "values": {"band_gap_eV": 0.0, "gap_of_one_spin_eV": 1.01}, "ground_state": {"method": "r²SCAN", "program": "dft", "energy_above_hull_meV_per_atom": 18, "band_gap_eV": 0.0, "magnetic_order": "ferromagnetic"}, "notes_on_the_results": {"notes": ["It is a half-metal in HSE06: the minority spin has a gap of 1.01 eV, with the Fermi level about 0.2 eV above the gap's lower edge.", "In r²SCAN it isn't a half-metal."]}, "run_times": {"this_property": ["HSE06 single point with band energies, 2 runs (16 atoms, 4×4×4 k-mesh, bands at 6 k-points, spin-polarised): 3.8 to 4.8 min each on 32 vCPUs (AMD EPYC).", "PBEsol+U single point, 4 runs (16 atoms, 2×2×2 k-mesh, spin-polarised): 8 to 18 s each on 4 vCPUs (Intel Xeon), summing to 52 s.", "PBEsol+U search for the lowest filling of the orbitals (16 atoms, 2×2×2 k-mesh, spin-polarised, light settings): 10 s on 4 vCPUs (Intel Xeon 6975P-C).", "Together these used 4.7 vCPU-hours."]}}